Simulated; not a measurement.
{"formula": "LaTiO3", "space_group": "Pnma", "property": "a calculation that gave no result", "of": {"calculation": "a core-hole calculation", "settings": {"element": "La", "functional": "hse06"}}, "method": {"name": "a core-hole calculation in HSE06, for the crystal as relaxed in r²SCAN+U (U = 1.4 eV on Ti)", "program": "dft"}, "notes": ["The remaining notes are on the crystal's structure and ground state.", "r²SCAN+U can choose the wrong magnetic order, or give one to a crystal that really has none.", "A U can give moments to a compound with one d electron that really has none, as it does the metal SrVO₃, and VO₂, whose ions really pair."], "caution": "The crystal's structure or ground state is in some doubt; see the notes after the results.", "structure": {"cell": {"a": 5.637, "b": 7.963, "c": 5.621}, "sites": [["La", "4c", 0.0517, 0.25, 0.4922], ["Ti", "4a", 0, 0, 0], ["O", "4c", 0.4907, 0.25, 0.585], ["O", "8d", 0.1999, 0.5424, 0.7093]], "relaxed_in": "r²SCAN+U (U = 1.4 eV on Ti)", "starting_structure": "a measured one from the Crystallography Open Database"}, "ground_state": {"method": "r²SCAN+U", "program": "dft", "energy_above_hull_meV_per_atom": 0, "magnetic_order": "antiferromagnetic"}, "notes_on_the_results": {"notes": ["The electrons did not reach self-consistency.", "The remaining notes are on the crystal's structure and ground state.", "The lowest calculated mixture of competing phases rests on the fitted energy of Ti, with which that metal's compounds are usually off by 0.1 eV for each of its atoms, and seldom by over 0.3. Alloys and other metal-rich compounds of Ti are left out in r²SCAN+U, and one of them might lower the mixture."]}, "run_times": {"this_calculation": ["HSE06 single point (20 atoms, 32 k-points, spin-polarised): 6.0 min on 16 vCPUs (AMD EPYC).", "PBEsol+U DFPT permittivity and Born charges with their ground state (20 atoms, 150 k-points, 600-point k-mesh for the field's response in a reduced basis, spin-polarised): 6.3 min on 32 vCPUs (AMD EPYC).", "pydefect, image-charge correction: 1 s on 4 vCPUs (Intel Xeon).", "HSE06 ΔSCF core-level binding energy from a ground state and a core-hole run, with its SCF unconverged (80 atoms, 2×2×2 k-mesh, spin-polarised): 73 min on 32 vCPUs (Intel Xeon).", "Together these used 44 vCPU-hours."]}}